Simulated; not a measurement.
{"formula": "Ni9AlB8", "space_group": "Cmcm", "property": "Bader charges", "method": {"name": "r²SCAN, with Bader's analysis of the density", "program": "our DFT code", "known_error": "In our tests on over 100 crystals, our DFT code's and VASP's mean charges of an element differed by 0.01 e in the median, and by about 0.3 e at most, in perchlorates, where our DFT code's match a calculation with all the electrons."}, "notes": ["Sites are numbered by element in the order of the structure's list, and are given only where an element's atoms differ by 0.05 e or more.", "A Bader charge is not an oxidation state: in a salt it's usually smaller, and in an alloy it also counts how the atoms share the space.", "Our own script averages the atoms' charges, and gives any maximum of the density on a bond between two like atoms of a non-metal or metalloid to those atoms.", "Electrons between the atoms, as in an electride, count as an atom's unless the density has a maximum there."], "structure": {"cell": {"a": 7.082, "b": 8.021, "c": 10.686}, "sites": [["Ni", "4a", 0, 0, 0], ["Ni", "8f", 0, 0.2902, 0.0802], ["Ni", "8g", 0.2222, 0.8284, 0.25], ["Ni", "16h", 0.1916, 0.4302, 0.6148], ["Al", "4c", 0, 0.0887, 0.25], ["B", "4c", 0, 0.4309, 0.25], ["B", "4c", 0, 0.647, 0.25], ["B", "8f", 0, 0.2192, 0.6199], ["B", "16h", 0.2123, 0.1701, 0.5514]], "relaxed_in": "r²SCAN", "starting_structure": "a calculated one from the Materials Project"}, "values": {"mean_charges_e": {"Ni": 0.05, "Al": 1.79, "B": -0.28}, "charges_of_unlike_sites_e": {"Ni1": 0.08, "Ni2": -0.04, "Ni3": -0.04, "Ni4": 0.12, "B1": -0.26, "B2": -0.36, "B3": -0.31, "B4": -0.24}, "mean_basin_volumes_Å3": {"Ni": 10.1, "Al": 6.8, "B": 6.8}}, "ground_state": {"method": "r²SCAN", "program": "our DFT code", "energy_above_hull_meV_per_atom": 21, "magnetic_order": "none"}, "run_times": {"this_property": ["Our DFT code, r²SCAN single point with Bader charges (36 atoms, 288 k-points): 68 s on 16 vCPUs (AMD EPYC)."]}}